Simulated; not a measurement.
{"formula": "Ba4GaSbO8", "space_group": "Cmmm", "property": "vacancy", "of": {"defect": "Ba vacancy", "site": ["Ba", "4j", 0, 0.1435, 0.5], "charge": 0}, "method": {"name": "r²SCAN supercell, relaxed in a fixed cell", "program": "dft", "known_error": "In 25 pure metals the vacancy's energy was 0.3 eV from the measured one on average and up to 1.1 eV off, and five vacancies other than O's in compounds with a gap were 0.2 to 1.1 eV too low; no alloy or metallic compound was checked, and of magnetic compounds only two oxides, whose O vacancies were 0.3 and 0.9 eV too high."}, "notes": ["It is in a supercell of 84 atoms that repeats every 11.6 Å.", "In the compound the chemical potential of Ba is at most its element's, and wherever it is lower, the vacancy costs less by as much.", "Only the neutral defect was calculated, though in a crystal with a gap a charged one may cost less.", "An element's sites are numbered in the order in which the structure lists them.", "The values leave out spin–orbit coupling.", "The remaining notes are on the crystal's structure and ground state.", "The gap in r²SCAN is typically 20 to 30% too narrow, by our tests."], "caution": "Some of these results are doubtful; see the notes after them.", "structure": {"cell": {"a": 5.8, "b": 13.136, "c": 5.794}, "sites": [["Ba", "4i", 0, 0.3535, 0], ["Ba", "4j", 0, 0.1435, 0.5], ["Ga", "2a", 0, 0, 0], ["Sb", "2c", 0.5, 0, 0.5], ["O", "4i", 0, 0.1468, 0], ["O", "4j", 0, 0.347, 0.5], ["O", "8o", 0.2566, 0, 0.2563]], "relaxed_in": "r²SCAN", "starting_structure": "a calculated one, made by putting other elements into a structure from the Materials Project or the Crystallography Open Database and relaxing it with the learned potential PET-OMat"}, "values": {"formation_energy_with_its_atom_put_in_its_element_eV": 8.72, "the_same_with_no_atom_moved_eV": 9.67, "element_as": "bcc Ba (space group Im-3m)", "change_of_net_moment_muB": 2.0}, "ground_state": {"method": "r²SCAN", "program": "dft", "energy_above_hull_meV_per_atom": 0, "magnetic_order": "none"}, "notes_on_the_results": {"notes": ["Of the sites that DFT relaxed, the cheapest is Ba2.", "Relaxing moves the nearest atoms: 9 O by 0.05 to 0.20 Å outwards.", "The crystal's gap in r²SCAN is 3.37 eV, and the vacancy leaves 2.0 holes in the valence band or near it. Electrons or holes crowd the band of so small a cell, and an estimate of that, 0.07 eV, has been taken off the energy.", "Many real oxides, nitrides and halides trap a hole on one or two anions beside a cation's vacancy, and a functional without exact exchange tends to spread it. So such a vacancy's empty levels may lie much deeper in the gap, and nothing here shows that it is a shallow acceptor.", "A learned potential (PET-OMat) gave DFT its first guesses, and found no other low minimum by pushing the atoms around this vacancy. Eight further starting structures for DFT had a new bond between two of the vacancy's anions. Those gave no clearly lower form. Also relaxed: Ba1 from its first guess, 0.06 eV higher (its largest move is O's 0.19 Å); Ba2 from a starting structure with bonded anions, 0.24 eV higher (its largest move is O's 1.32 Å and its shortest new contact is O–O at 1.50 Å); Ba1 from a starting structure with bonded anions, 0.43 eV higher (its largest move is O's 1.29 Å and its shortest new contact is O–O at 1.50 Å); Ba2 from a starting structure with bonded anions, 1.16 eV higher; Ba1 from a starting structure with bonded anions, 1.26 eV higher; Ba2 from a starting structure with bonded anions, 1.28 eV higher; Ba1 from a starting structure with bonded anions, 1.44 eV higher; Ba2 from a starting structure with bonded anions, 1.76 eV higher; Ba1 from a starting structure with bonded anions, 1.79 eV higher."]}, "run_times": {"this_property": ["The learned potential PET-OMat, relaxations of a supercell with a vacancy (83 atoms, 2 defect positions): 1.7 min on 16 vCPUs (AMD EPYC).", "r²SCAN relaxation in a fixed cell, 13 runs (8 k-points): from 28 s (83 atoms, 5 steps) to 1.7 min (83 atoms, spin-polarised, 7 steps) on 16 vCPUs (AMD EPYC), summing to 12 min.", "r²SCAN single point, 26 runs (83 atoms): from 19 s (8 k-points) to 1.7 min (8 k-points, spin-polarised) on 16 vCPUs (AMD EPYC), summing to 22 min.", "r²SCAN single point, 2 runs (14 atoms): 9 s (48 k-points) and 12 s (96 k-points) on 4 vCPUs (AMD EPYC).", "Together these used 9.6 vCPU-hours.", "Its runs, timed or not, include those on the perfect crystal, but not any shared ones behind its element's energy."]}}